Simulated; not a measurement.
{"formula": "SrYb2SbBr3", "space_group": "P4/mmm", "property": "effective masses", "method": {"name": "r²SCAN+rVV10 without spin–orbit coupling or phonons, as the bare bands' conductivity masses, averaged over each edge's carriers at 300 K", "program": "The DFT code and BoltzTraP2 26.3.1"}, "notes": ["A carrier's mass is the harmonic mean over directions.", "The distance to the next band is the least at one k-point, among the states within 0.1 eV of the edge.", "Spin–orbit coupling on its heavy atoms can change the masses markedly.", "Spin–orbit coupling splits a degenerate valence top, and can make the holes' density-of-states mass lighter.", "The remaining notes are on the crystal's structure and ground state.", "r²SCAN binds trivalent Yb too weakly, by about 0.6 eV for each Yb atom beyond its usual error, and divalent YbCl₂ by 0.4, in our tests against measurement.", "r²SCAN puts ytterbium's filled 4f states too high, so the real gap may be much wider than r²SCAN's.", "With spin–orbit coupling a gap in r²SCAN+rVV10 is usually too narrow, so it needn't be nearer the real one than the gap without."], "caution": "Some of these results are doubtful; see the notes after them.", "values": {"electron_mass_mₑ": 0.33, "electron_masses_by_direction_mₑ": {"in the ab plane": 0.26, "along c": 0.75}, "electron_density_of_states_mass_mₑ": 0.52, "effective_density_of_conduction_states_at_300_K_per_cm3": 9.4e+18, "conduction_bottom_at": "Γ", "distance_to_the_next_conduction_band_eV": 0.0, "hole_mass_mₑ": 5.1, "hole_masses_by_direction_mₑ": {"in the ab plane": 3.8, "along c": 16}, "hole_density_of_states_mass_mₑ": 5.4, "effective_density_of_valence_states_at_300_K_per_cm3": 3.1e+20, "valence_top_at": "Γ", "distance_to_the_next_valence_band_eV": 0.0}, "structure": {"cell": {"a": 6.088, "c": 6.242}, "sites": [["Sr", "1a", 0, 0, 0], ["Yb", "2e", 0, 0.5, 0.5], ["Sb", "1b", 0, 0, 0.5], ["Br", "1d", 0.5, 0.5, 0.5], ["Br", "2f", 0, 0.5, 0]], "relaxed_in": "r²SCAN+rVV10", "starting_structure": "a calculated one from the Open Quantum Materials Database"}, "ground_state": {"method": "r²SCAN+rVV10", "program": "dft", "energy_above_hull_meV_per_atom": 81, "magnetic_order": "none"}, "notes_on_the_results": {"notes": ["Two bands meet at the valence top, to within 5 meV.", "The gap of these bands, 0.18 eV, is well under HSE06's, 1.72, so a light band's mass is probably too light.", "r²SCAN+rVV10 puts ytterbium's filled 4f states too high, so the holes here may be theirs where a real crystal's aren't.", "The remaining notes are on the crystal's structure and ground state.", "Spin–orbit coupling takes the ground state's density of states at the Fermi level from 0.00 to 5.14 per eV per atom."], "on_the_method": {"known_error": "We have no test on bands as narrow as its holes', whose masses depend strongly on the functional, and whose real carriers often hop as small polarons."}}, "run_times": {"this_property": ["r²SCAN+rVV10 single point with band energies (7 atoms, 5×5×5 k-mesh, bands at 36 k-points): 13 s on 4 vCPUs (Intel Xeon).", "r²SCAN+rVV10 single point with band energies, 5 runs (7 atoms, 5×5×5 k-mesh): from 4 s (bands at 88 k-points) to 10 s (bands at 320 k-points) on 16 vCPUs, summing to 29 s.", "BoltzTraP2, band interpolation and Boltzmann transport (7 atoms, 17 bands, 398 irreducible k-points): 17 s on 4 vCPUs (AMD EPYC).", "Together these used 9.7 vCPU-minutes."]}}